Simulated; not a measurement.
{"formula": "Rh3PtZn4", "space_group": "P4/mmm", "property": "orbital make-up of the electronic states", "method": {"name": "r²SCAN, with Löwdin's projections of the states", "program": "our DFT code", "known_error": "In our tests on 61 crystals, our DFT code and VASP agreed within 0.05 eV on a centre and 1 point on a share nine times in ten, but another choice of orbitals often changes a share by 10 to 60% of itself, and typically moves a centre by 0.1 eV, or by 0.3 for an early metal's d and 0.7 for a metal's p."}, "notes": ["Our DFT code projects the states on free atoms' orbitals, made orthogonal by Löwdin's method, and our own script averages over energy, so counts and shares are approximate.", "A shell's centre is the mean energy of the middle 80% of its filled states, over all its element's atoms, and its marks are the means around their 10% and 90% points. Its count includes its share of the bonds, so a formally empty shell has one too.", "In our tests against measurement (in arXiv:1505.05245 and arXiv:2007.11150), r²SCAN put the d states of Zn and Cd 1.6 to 3.2 eV too high.", "Energies are from the Fermi level, and states are counted down to −12 eV, or −17 for Zn 3d. A shell may have gaps between its marks, so its centre is a mean and needn't be a level. Weight in a distant band can pull a mark far out, and the centre too.", "Densities of states are of both spins, and are converged to about 5%, except beside narrow peaks and in dips. Those at the Fermi level are averaged over about 0.1 eV, so beside a steep edge they take in its tail.", "The rest of the states lies in shells that aren't named, such as most elements' outer s, or in no orbital, as between the atoms. Most metals' empty p shells aren't projected on, so their neighbours' counts and shares take in part of that weight.", "These states are calculated without spin–orbit coupling, which would split Pt 5d."], "values": {"filled_shells": {"Rh 4d": {"electrons_per_atom": 8.7, "centre_eV": -1.96, "lower_mark_eV": -4.7, "upper_mark_eV": -0.5}, "Pt 5d": {"electrons_per_atom": 9.3, "centre_eV": -3.28, "lower_mark_eV": -6.1, "upper_mark_eV": -1.4}, "Zn 3d": {"electrons_per_atom": 10.0, "centre_eV": -6.84, "lower_mark_eV": -7.3, "upper_mark_eV": -5.8}}, "states_at_the_fermi_level_per_eV_per_atom": 0.35, "mean_states_per_eV_per_atom_in_ranges_from_the_fermi_level": {"−1.5 to 0 eV": 1.13, "−0.3 to 0 eV": 0.47, "0 to 0.3 eV": 0.33, "0 to 1.5 eV": 0.24}, "shares_at_the_fermi_level_percent": {"Rh 4d": 66, "Pt 5d": 6, "Zn 3d": 2, "the rest": 25}, "states_at_the_fermi_level_per_eV_per_atom_of_its_element": {"Rh 4d": 0.63, "Pt 5d": 0.17, "Zn 3d": 0.016}}, "structure": {"cell": {"a": 3.001, "c": 11.969}, "sites": [["Rh", "1a", 0, 0, 0], ["Rh", "2g", 0, 0, 0.2473], ["Pt", "1b", 0, 0, 0.5], ["Zn", "2h", 0.5, 0.5, 0.1235], ["Zn", "2h", 0.5, 0.5, 0.3688]], "relaxed_in": "r²SCAN", "starting_structure": "a calculated one from the Alexandria database"}, "ground_state": {"method": "r²SCAN", "program": "our DFT code", "energy_above_hull_meV_per_atom": 15, "magnetic_order": "none"}, "notes_on_the_results": {"notes": ["Within 1.5 eV of the Fermi level the density of states, per eV and atom and averaged over about 0.1 eV, is highest (1.46) at −0.55 eV. Within 1.5 eV of the Fermi level it is lowest (0.17) at +0.80 eV.", "The remaining notes are on the crystal's structure and ground state.", "The crystal lies 15 meV per atom above another structure of this formula, one built by analogy with a form of Sc₄Rh₃Pt, in space group R-3m."]}, "run_times": {"this_property": ["Our DFT code, r²SCAN single point with density of states (8 atoms, 432 k-points, 2,904-point k-mesh for the density of states): 14 s on 16 vCPUs (AMD EPYC)."]}}